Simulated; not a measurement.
{"step": "Al(CH3)ClF* → AlClF* + CH3*", "face": "D0₂₃-ZrAl₃(110)", "about": "Part of a network of reactions for the thermal atomic layer deposition of ZrAl3 on itself. The slab was cut from the crystal at rev-vdW-DF2's lattice (a = 4.007, c = 17.296 Å), and is 8.6 Å thick, with its lowest 57% of atoms held and Al outermost. In rev-vdW-DF2 it had the lowest surface energy of 26 endings of 5 low-index faces that aren't polar, each in its smallest cell, at chemical potentials midway between those of the film's equilibria with its two neighbouring solids. In rev-vdW-DF2's tests of this slab with Cl, CO and an adatom, a finer k-mesh than the energies' moved an energy of adsorption by up to 0.03 eV (1.9%), a wider cell (where the site was the same) by 0.01 eV (0.7%), and more held layers by 0.05 eV (3.6%), where the percentages are of those energies' mean size. The film is taken to be this form of the crystal, though it may grow in another, or be amorphous.", "method": "Plane-wave PAW DFT in our DFT code. rev-vdW-DF2 made the structures and vibrations, from starts that learned potentials proposed, and r²SCAN+rVV10, optB88-vdW and RPBE are single points on those structures. optB88-vdW is close kin to rev-vdW-DF2, so their agreement shows little, and RPBE has no dispersion, so it binds large fragments too weakly. A star marks what is adsorbed. Each fragment is alone in its cell on a clean face, where a film that grows is crowded and rough. Energies are electronic, with no zero-point energy unless they say so. The slab is Al66Zr18, with its lowest 48 atoms held, in a cell of 1.47 nm² by 25 Å, with a dipole correction. Its k-mesh is 2×2 shifted for structures and 3×3 shifted for energies, which are extrapolated from a Gaussian smearing of 0.2 eV. Each energy had a search for lower electronic states. rev-vdW-DF2's also tested for a magnet, and the other methods have spin only where it found one. Wavenumbers are with the slab held still, so by the reduced mass the stretch of a bond to one of its atoms is too low, by up to about half where that atom is much the lighter. Reactants and products are each at their lowest found, and apart, from runs that aren't among those timed here. Free molecules and solids were relaxed in rev-vdW-DF2 too, in cells and meshes of their own, and each method has one cutoff for them and the slab. Atoms count as bonded within 1.22 times the sum of their covalent radii plus 0.1 Å, and hollows of different stacking aren't told apart.", "search": "The learned potential PET-MAD began 18 scans and 40 guesses with the bonds half made, and refined the lowest, which it also tried at 24 other places. Another learned potential climbed from 32 copies of the lowest tops. DFT tried 3 of the lowest paths, and a lower one may exist. Moves between sites and conformers are taken to be faster than the step. One calculator jumped between all these structures, which is the likely cause of any warning on its trajectory's energy.", "known_errors": ["Against 15 barriers of small molecules on Ru, Rh, Ir and NiAl, derived from measurements (three are those of functionals that match molecular beams, one of them RPBE), the mean absolute error was 0.41 eV (46% of the mean size) in rev-vdW-DF2, 0.50 (55%) in r²SCAN+rVV10, 0.35 (39%) in optB88-vdW and 0.16 (18%) in RPBE. On average rev-vdW-DF2 put the 7 from the gas 0.56 eV (77%) too low, the 5 splittings on the surface 0.29 eV (31%) too low and the 3 recombinations 0.28 eV (22%) too high. In rev-vdW-DF2, 29 differences between them of over 0.2 eV (0.87 on average) were 58% off, and 86% had the right sign. So rev-vdW-DF2 missed our pass mark (0.2 eV and 25%, with differences under 50% off and 85% right in sign). RPBE met it. Trends between faces are barely tested. No measured case had a halogen, a precursor or a large ligand, or was on Mo or a silicide.", "In all 26 whole reactions that were checked against tabulated enthalpies (of metal halides, carbonyls and RuO₄), all four methods put the way from the gaseous precursor to the film too far uphill, by a mean 1.6 to 1.9 eV a molecule (47% to 57% of the mean size). Their spread doesn't show this error, and how it's shared among the steps is unknown.", "A random 162 steps were searched again on PET-MAD alone, about three times as hard and from another seed. In rev-vdW-DF2 its top was over 0.1 eV lower (about 14% of a typical barrier) in 24, and that much higher in 11. Only 10 of the lower ones were converged saddles that lead to the products, and those were at most 0.5 eV lower.", "As a test of the program alone, VASP made r²SCAN+rVV10 single points on the same structures for 1099 steps of smaller fragments without spin. Its barriers differed from our DFT code's by a mean 0.004 eV (0.6% of their mean size), and by at most 0.03."], "outcome": "The top is a saddle that was converged on DFT's forces, with a negative curvature along its mode. DFT relaxations from its two sides gave the structures before and after it. Those could stop at 0.05 eV/Å, so either may be a shelf and no true minimum.", "top_above_the_reactants_eV": {"rev-vdW-DF2": 0.37, "r²SCAN+rVV10": 0.35, "optB88-vdW": 0.38, "RPBE": 0.38, "range": "0.03 eV, 8% of their mean size (0.03 eV without RPBE)"}, "top_above_the_free_molecule_eV": {"rev-vdW-DF2": -1.63, "r²SCAN+rVV10": -1.83, "optB88-vdW": -1.61, "RPBE": -0.89, "range": "0.94 eV, 63% of their mean size (0.22 eV without RPBE)", "signs": "agree"}, "reaction_energy_eV": {"rev-vdW-DF2": 0.4, "r²SCAN+rVV10": 0.47, "optB88-vdW": 0.41, "RPBE": 0.3, "range": "0.17 eV, 43% of their mean size (0.07 eV without RPBE)", "signs": "agree"}, "rates": {"about": "By transition-state theory, at kT/h over the highest in free energy of the top and the two sides, with no tunnelling, diffusion or count of equivalent paths. Where two fragments meet, a constant is per site, and is to be multiplied by both coverages. The adsorbate's atoms vibrate harmonically on a rigid slab, with imaginary modes and those under 50 cm⁻¹ raised to that, which understates the entropy of what is loosely bound.", "°C": [200, 300, 400], "forward": {"rev-vdW-DF2_zero_point_change_to_the_top_eV": -0.01, "rev-vdW-DF2_prefactor_over_the_top_at_300_°C_per_s": "1.9e+12", "log10_rate_constant_per_s": {"rev-vdW-DF2": [8.5, 9.2, 9.6], "r²SCAN+rVV10": [8.5, 9.3, 9.8], "optB88-vdW": [8.3, 9.0, 9.5], "RPBE": [8.4, 9.1, 9.6], "range": [0.2, 0.3, 0.3], "range_without_RPBE": [0.2, 0.3, 0.3]}}, "backward": {"rev-vdW-DF2_zero_point_change_to_the_top_eV": 0.0, "rev-vdW-DF2_prefactor_over_the_top_at_300_°C_per_s": "6.5e+11", "log10_rate_constant_per_s": {"rev-vdW-DF2": [12.3, 12.2, 12.1], "r²SCAN+rVV10": [13.0, 12.9, 12.8], "optB88-vdW": [12.1, 12.1, 12.0], "RPBE": [11.0, 11.1, 11.2], "range": [2.0, 1.8, 1.6], "range_without_RPBE": [0.9, 0.8, 0.8]}}, "from_the_gas": {"about": "Of an ideal gas that is trapped at every collision, and then either leaves or takes this step, on 15 sites a nm².", "collisions_per_site_and_s_at_10_Pa": [8200.0, 7500.0, 6900.0], "log10_chance_per_collision": {"rev-vdW-DF2": [0.0, 0.0, 0.0], "r²SCAN+rVV10": [0.0, 0.0, 0.0], "optB88-vdW": [0.0, 0.0, 0.0], "RPBE": [0.0, 0.0, 0.0], "range": [0.0, 0.0, 0.0], "range_without_RPBE": [0.0, 0.0, 0.0]}}}, "in_rev-vdW-DF2": {"apart": {"Al(CH3)ClF*": "Al to 4 Al and 1 Zr; Cl to 1 Al; F to 1 Al", "AlClF*": "Al to 4 Al and 1 Zr; F to 1 Al", "CH3*": "C to 1 Al"}, "along_the_path": {"before": {"eV_against_the_top_on_the_structures_mesh": 0.0, "parting_Al1–C2_Å": 2.21, "bonded": "Al to 3 Al and 1 Zr; C to 1 Al; F to 1 Al"}, "top": {"eV_against_the_top_on_the_structures_mesh": 0.0, "parting_Al1–C2_Å": 2.47, "bonded": "Al to 4 Al and 1 Zr; C to 1 Al; F to 1 Al"}, "after": {"eV_against_the_top_on_the_structures_mesh": -0.05, "parting_Al1–C2_Å": 3.25, "bonded": "Al to 4 Al and 1 Zr; C to 1 Al; F to 1 Al"}}, "at_the_top": {"bonds_to_the_slab_Å": {"Al1–Al(s)": [2.71, 2.84, 3.09, 3.11], "Al1–Zr(s)": [2.79], "C2–Al(s)": [2.09], "F7–Al(s)": [1.92]}, "own_bonds_Å": {"Al1–C2": 2.47, "C2–H3": 1.1, "C2–H4": 1.1, "C2–H5": 1.11, "Al1–Cl6": 2.15, "Al1–F7": 1.84}, "bader_charge_e": -1.3, "bader_charges_e": {"Al1": 1.26, "C2": -0.83, "H3": 0.03, "H4": 0.03, "H5": 0.01, "Cl6": -0.81, "F7": -0.97}, "work_function_eV": {"clean": 4.21, "with_it": 4.49}, "d_band_centre_of_the_bonded_atoms_when_clean_eV": 1.24, "largest_move_of_a_slab_atom_Å": 0.22, "wavenumbers_cm-1": "66i 55 66 107 117 137 176 204 212 309 399 466 488 521 644 1192 1380 1407 2895 2940 3010", "structure_Å": "Al1 0.00 0.00 1.27; C2 -2.24 0.33 2.26; H3 -1.87 1.16 2.88; H4 -3.32 0.26 2.44; H5 -1.86 -0.62 2.68; Cl6 1.03 0.93 2.91; F7 0.20 -1.79 1.62; Zr(s) 0.06 0.28 -1.51; Al(s) -0.43 2.76 -0.04; Al(s) -2.38 0.73 0.21; Al(s) 2.65 -0.26 -0.34; Al(s) 0.59 -2.38 -0.17"}}, "notes": ["No barrier was sought between the gas and its adsorbed state.", "In rev-vdW-DF2, r²SCAN+rVV10 the top lies below the reactants or the products, so the barrier is only the rise to the higher of those."], "run_times": ["a search for a fragment's poses with the learned potential PET-MAD (91 atoms): 421 s on 16 vCPUs (Intel Xeon).", "a search for a step's saddles with the learned potential PET-MAD (91 atoms): 636 s on 16 vCPUs (AMD EPYC).", "rev-vdW-DF2 search for a saddle and its ends in our DFT code, with the learned potential PET-MAD choosing the steps (91 atoms): 840 s on 16 vCPUs (Intel Xeon).", "rev-vdW-DF2 relaxation of a slab in our DFT code (84 atoms): 34 s on 16 vCPUs (Intel Xeon).", "rev-vdW-DF2 single point on a slab in our DFT code, with a search for lower electronic states, 3 runs (84 to 91 atoms): 63 to 281 s each on 16 vCPUs (AMD EPYC, Intel Xeon).", "r²SCAN+rVV10 single point on a slab in our DFT code, with a search for lower electronic states, 2 runs (84 to 91 atoms): 99 to 148 s each on 16 vCPUs (AMD EPYC).", "optB88-vdW single point on a slab in our DFT code, with a search for lower electronic states, 2 runs (84 to 91 atoms): 56 to 98 s each on 16 vCPUs (AMD EPYC, Intel Xeon).", "RPBE single point on a slab in our DFT code, with a search for lower electronic states, 2 runs (84 to 91 atoms): 31 to 65 s each on 16 vCPUs (AMD EPYC).", "searches for saddles and their ends with a learned potential, and not DFT (91 atoms): 34 s on one shared H100.", "rev-vdW-DF2 force constants of an adsorbate by finite differences in our DFT code, 2 runs (91 atoms): 291 to 640 s each on 16 vCPUs (Intel Xeon)."]}